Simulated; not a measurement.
{"formula": "Mg3TeSe2", "space_group": "Cc", "property": "band gap", "method": {"name": "HSE06, without phonons or spin–orbit coupling, but for the values that name the coupling", "program": "dft", "known_error": "In our tests on 150 semiconductors to which it gave 1 to 4 eV, HSE06 missed the measured gap by 0.3 eV on average, and was up to about 1 eV too narrow in ionic ones."}, "notes": ["The change that spin–orbit coupling makes to the gap is from HSE06 made self-consistent with it.", "In our tests on 16 gaps under 4 eV, HSE06 with the coupling was 0.2 eV narrower than measured on average, and it can be 1 eV narrower in an ionic crystal.", "Coordinates of k are in the reciprocal axes of the conventional cell."], "structure": {"cell": {"a": 7.461, "b": 12.941, "c": 7.45, "beta": 109.3}, "sites": [["Mg", "4a", 0, 0.0824, 0], ["Mg", "4a", 0.0262, 0.2391, 0.5017], ["Mg", "4a", 0.031, 0.4056, 0.0221], ["Te", "4a", 0.3934, 0.086, 0.1306], ["Se", "4a", 0.3928, 0.2544, 0.6338], ["Se", "4a", 0.3947, 0.4175, 0.1331]], "relaxed_in": "r²SCAN+rVV10", "starting_structure": "a calculated one from the Alexandria database"}, "values": {"band_gap_eV": 3.25, "gap_type": "indirect, but nearly direct", "valence_top_at": "zone-boundary point k = (0, 1, 0)", "conduction_bottom_at": "Γ", "least_direct_gap_eV": 3.26, "least_direct_gap_at": "Γ", "band_gap_with_spin_orbit_eV": 3.09, "gap_type_with_spin_orbit": "direct, or nearly so", "least_direct_gap_with_spin_orbit_eV": 3.09}, "ground_state": {"method": "r²SCAN+rVV10", "program": "dft", "energy_above_hull_meV_per_atom": 27, "band_gap_eV": 2.95, "band_gap_with_spin_orbit_eV": 2.82, "magnetic_order": "none"}, "run_times": {"this_property": ["HSE06 single point with band energies, 2 runs (12 atoms): 37 s (18 k-points, bands at 1 k-point) and 56 s (3×3×3 k-mesh, bands at 2 k-points) on 16 vCPUs (AMD EPYC).", "HSE06+SOC single point with band energies (12 atoms, 18 k-points, bands at 1 k-point): 3.6 min on 32 vCPUs (AMD EPYC).", "Together these used 2.3 vCPU-hours."]}}